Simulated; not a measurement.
{"formula": "ScZrFe2Si2C", "space_group": "Cm", "property": "Bader charges", "method": {"name": "r²SCAN, with Bader's analysis of the density", "program": "our DFT code", "known_error": "In our tests on over 100 crystals, our DFT code's and VASP's mean charges of an element differed by 0.01 e in the median, and by about 0.3 e at most, in perchlorates, where our DFT code's match a calculation with all the electrons."}, "notes": ["A Bader charge is not an oxidation state: in a salt it's usually smaller, and in an alloy it also counts how the atoms share the space.", "Our own script averages the atoms' charges, and gives any maximum of the density on a bond between two like atoms of a non-metal or metalloid to those atoms.", "Electrons between the atoms, as in an electride, count as an atom's unless the density has a maximum there.", "The remaining notes are on the crystal's structure and ground state.", "r²SCAN puts the magnetic metals Cr, Fe and Co too low in energy beside many of their compounds, so one that has been made can seem unstable, most of all where that element is among its competing phases."], "caution": "The crystal's structure or ground state is in some doubt; see the notes after the results.", "structure": {"cell": {"a": 10.129, "b": 3.729, "c": 6.425, "beta": 128.12}, "sites": [["Sc", "2a", 0, 0, 0], ["Zr", "2a", 0.1222, 0, 0.5823], ["Fe", "2a", 0.3555, 0, 0.1907], ["Fe", "2a", 0.7652, 0, 0.3881], ["Si", "2a", 0.4089, 0, 0.5967], ["Si", "2a", 0.7126, 0, 0.9837], ["C", "2a", 0.5609, 0, 0.2915]], "relaxed_in": "r²SCAN", "starting_structure": "a calculated one from the Open Quantum Materials Database"}, "values": {"mean_charges_e": {"Sc": 1.62, "Zr": 1.7, "Fe": -0.29, "Si": -0.63, "C": -1.48}, "mean_basin_volumes_Å3": {"Sc": 10.5, "Zr": 13.6, "Fe": 12.7, "Si": 17.0, "C": 12.0}}, "ground_state": {"method": "r²SCAN", "program": "our DFT code", "energy_above_hull_meV_per_atom": 87, "magnetic_order": "antiferromagnetic"}, "notes_on_the_results": {"notes": ["The remaining notes are on the crystal's structure and ground state.", "DFT often gives a metal weak moments that the real one lacks, so this one's may not be real."]}, "run_times": {"this_property": ["Our DFT code, r²SCAN single point with Bader charges (14 atoms, 576 k-points, spin-polarised): 6.8 min on 16 vCPUs (AMD EPYC)."]}}